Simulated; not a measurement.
{"formula": "GaCrTiO6", "space_group": "P4_2nm", "property": "band gap and magnetic moments under pressure", "method": {"name": "r²SCAN+U (U = 1 eV on Cr and 1.4 eV on Ti), from cells of slightly less and more volume with the shape and atoms relaxed, at 0 K", "program": "dft", "known_error": "In our tests of r²SCAN on nine mostly stiff crystals without moments, the gap's dE/d ln V was on average 1.0 eV from the measured one and its dE/dP 7 meV per GPa, though a soft crystal's error per GPa can be many times that, and those tests say nothing of a magnet's slopes."}, "notes": ["The remaining notes are on the crystal's structure and ground state.", "r²SCAN+U can choose the wrong magnetic order, or give one to a crystal that really has none."], "caution": "Some of these results are doubtful; see the notes after them.", "structure": {"cell": {"a": 4.483, "c": 8.843}, "sites": [["Ga", "2a", 0, 0, 0], ["Cr", "2a", 0, 0, 0.3315], ["Ti", "2a", 0, 0, 0.6604], ["O", "4c", 0.1941, 0.1941, 0.4967], ["O", "4c", 0.1948, 0.1948, 0.1744], ["O", "4c", 0.2117, 0.2117, 0.8334]], "relaxed_in": "r²SCAN+U (U = 1 eV on Cr and 1.4 eV on Ti)", "starting_structure": "a calculated one from the Alexandria database"}, "values": {"gap_slope_with_pressure_meV_per_GPa": null, "gap_slope_with_log_volume_eV": null, "least_direct_gap_slope_with_log_volume_eV": null, "log_moment_slope_with_log_volume": 2.35, "hydrostatic_bulk_modulus_GPa": 232}, "ground_state": {"method": "r²SCAN+U", "program": "dft", "energy_above_hull_meV_per_atom": 110, "band_gap_eV": 0.06, "magnetic_order": "ferromagnetic", "kind_of_order_is_decided_in_this_method": false}, "notes_on_the_results": {"notes": ["With 1% less and more volume (steps of 0.01 in ln V), and the shape and atoms relaxed, in the same magnetic order, the pressure changes by +2.39 and −2.26 GPa, which is a bulk modulus of 232 GPa. Each 1% of volume changes a by 0.36% and c by 0.27%.", "The r²SCAN+U gap falls under 0.05 eV, which counts as none, when stretched, so no slope is given. From the squeezed cell to the stretched one, the conduction bands begin 0.089, 0.060 and 0.032 eV above the top of the valence bands.", "The integral of the spin density's size, which is 0.21 μB per atom, changes by −2.24% when squeezed and by +2.45% when stretched, so d ln m/d ln V is 2.35. The net moment doesn't change.", "A small strain leads to a lower energy, so the structure may be unstable, and these results are for it with its symmetry kept.", "The remaining notes are on the crystal's structure and ground state.", "The magnetic order is undecided, since the lowest states are too close to rank with confidence.", "The gap depends on the order: in r²SCAN+U and on the same k-points, another state, with opposed spins and no net moment, has a gap of 0.20 eV.", "In our tests on oxides of tetravalent or pentavalent Cr, so narrow a gap in r²SCAN with a U was typically a quarter of HSE06's. So it may be several times too narrow, though the only one that we could set against measurement was too wide."]}, "run_times": {"this_property": ["r²SCAN+U relaxation in a fixed cell, 5 runs (18 atoms, 486 k-points, spin-polarised): from 41 s (2 steps) to 3.3 min (6 steps) on 16 vCPUs (Intel Xeon), summing to 8.3 min.", "r²SCAN+U single point with band energies, 3 runs (18 atoms, 486 k-points, spin-polarised): from 48 s to 80 s (both of those: bands at 128 k-points) on 16 vCPUs, summing to 3.1 min.", "Together these used 3.1 vCPU-hours."]}}